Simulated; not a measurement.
{"material": "amorphous Al₇₉Sr₂₁ oxide", "family": "amorphous high-κ oxides", "design": {"base": "Al", "second": "Sr", "second_percent": 21, "third": null, "third_percent": 0, "fourth": null, "fourth_percent": 0, "nitrogen": 0}, "nominal_atomic_percent": {"Al": 32.99, "O": 58.25, "Sr": 8.77}, "method": "One cell of this glass, which learned potentials quenched from the melt and DFT then relaxed. One cell's values scatter about the glass's. Springs kept the hot anions from pairing. So fast a quench leaves more disorder than a real glass has, and the composition may really crystallise or unmix. VASP then calculated the cells in r²SCAN+rVV10 at one k-point, without spin. A cell counts as relaxed if no force is over 0.15 eV/Å. A learned potential proposes how the ions follow a strain or a field, and directions in which it slides are pinned. That can leave one cell's modulus a fifth too high. The moduli are Voigt's averages, an upper bound. Neighbours are counted within 1.32 times the cation's usual distance to its three nearest anions, and their means are over the cations. The mean bond length averages each kind of bond's median. The formation energy is from the elements' crystals and molecules, whose runs had their own cutoff and k-meshes, with no correction. The electrons' responses are plain r²SCAN's. The spectrum is of independent electrons on a finer mesh, with the empty bands raised by HSE06's shift. Tauc's line is fitted where α is 30,000 to 200,000 per cm, and no gap is given where it ends well below the cells' lowest transitions. The index is at 633 nm, from ε∞ in a finite field, with that spectrum's dispersion.", "check_against_measurements": {"summary": "Against measurements on dense films and bulk glasses of oxides and oxynitrides, this method's mean error, and its root-mean-square error in a change, were: density 1% low and 5% (45 cases); Young's modulus 18% low and 21% (29 cases); index 1% high and 3% (34 cases); dielectric constant κ 3% low and 37% (76 cases); Tauc gap 13% low and 23% (31 cases, and 1 with no value). Over amorphous materials of all sorts, they were 1% high and 2% for 50 bond lengths, and 1% high and 13% for 53 coordination numbers. No formation energy or thermal conductivity was compared.", "properties": {"density": {"bar": "met", "least_change_taken_as_resolved": "12%"}, "Young's modulus": {"bar": "missed, with an error in a change of 21% (23% among films), against a bar of 11% and 64% for predicting no change", "least_change_taken_as_resolved": "26%"}, "refractive index": {"bar": "missed, with an error in a change of 4.1% among films, against a bar of 3.5% and 19% for predicting no change", "least_change_taken_as_resolved": "7%"}, "dielectric constant κ": {"bar": "missed, with an error in a change of 37% (45% among films), against a bar of 15% and 90% for predicting no change", "least_change_taken_as_resolved": "57%"}, "Tauc gap": {"bar": "missed, with an error in a change of 23%, against a bar of 9% and 39% for predicting no change", "least_change_taken_as_resolved": "26%"}, "mean bond length": {"bar": "missed, with an error in a change of 2.7% among films, against a bar of 2% and 22% for predicting no change", "least_change_taken_as_resolved": "4%"}, "mean coordination number": {"bar": "missed, with an error in a change of 13% (15% among films), against a bar of 10% and 69% for predicting no change", "least_change_taken_as_resolved": "17%"}}}, "atoms_in_the_cell": {"Al": 34, "O": 60, "Sr": 9}, "density_g_per_cm3": 3.257, "youngs_modulus_gpa": 98.631, "mean_coordination": 4.814, "mean_bond_length_angstrom": 2.061, "formation_energy_ev_per_atom": -3.245, "static_dielectric_constant": 9.002, "refractive_index": 1.652, "tauc_gap_ev": 5.298, "bulk_modulus_gpa": 76.719, "shear_modulus_gpa": 38.356, "electronic_dielectric_constant": 2.683, "hse06_gap_between_levels_at_gamma_ev": 5.088, "failures": [], "structure_from_the_learned_potential": {"cubic_cell_side_angstrom": 11.083, "positions_angstrom": {"Al": [[10.472, 2.514, 7.825], [8.654, 8.328, 1.11], [9.73, 1.841, 4.004], [8.878, 4.29, 9.896], [5.575, 5.627, 4.127], [4.271, 7.991, 8.512], [8.009, 9.163, 9.252], [0.95, 10.494, 1.997], [7.974, 6.97, 5.432], [5.31, 8.411, 5.439], [0.351, 4.102, 5.064], [7.668, 5.777, 2.488], [10.044, 8.49, 6.886], [1.408, 1.633, 5.597], [4.852, 10.116, 3.041], [7.915, 2.151, 1.294], [0.386, 8.806, 0.006], [1.549, 3.777, 9.145], [9.007, 10.827, 1.111], [3.436, 8.467, 0.654], [5.768, 10.598, 7.756], [10.73, 5.461, 7.504], [5.261, 3.802, 1.766], [3.099, 3.729, 3.95], [3.663, 3.217, 10.546], [6.91, 6.286, 8.444], [1.165, 7.693, 8.794], [10.349, 5.981, 0.94], [3.83, 1.834, 7.59], [3.094, 1.59, 1.893], [7.787, 9.704, 3.936], [2.003, 5.904, 0.438], [10.745, 10.197, 4.785], [8.385, 0.527, 6.28]], "O": [[9.68, 4.097, 8.171], [0.546, 9.559, 3.426], [9.234, 1.379, 7.548], [3.417, 6.736, 0.957], [4.716, 9.179, 1.587], [4.219, 0.597, 2.672], [0.69, 9.305, 9.407], [10.777, 7.192, 7.89], [9.509, 7.765, 5.326], [1.898, 9.336, 0.952], [6.998, 8.405, 4.913], [3.166, 3.011, 8.818], [0.473, 2.397, 9.221], [1.291, 5.075, 8.058], [6.45, 10.652, 3.491], [8.994, 10.473, 4.988], [4.712, 4.176, 4.469], [10.55, 5.385, 5.774], [8.343, 1.962, 5.094], [1.439, 1.081, 1.935], [10.701, 3.271, 3.742], [8.753, 3.115, 0.108], [2.615, 2.174, 4.505], [7.533, 6.102, 6.85], [6.664, 0.296, 6.495], [0.454, 2.899, 6.406], [1.255, 7.122, 10.467], [9.298, 1.376, 2.302], [6.6, 2.803, 2.236], [8.69, 9.533, 2.409], [7.432, 7.532, 9.494], [7.575, 0.62, 0.593], [4.386, 0.397, 8.425], [8.639, 9.467, 10.891], [7.324, 4.775, 9.259], [0.039, 0.835, 4.774], [10.322, 7.746, 0.991], [5.11, 6.44, 8.48], [9.308, 5.359, 2.204], [7.482, 7.164, 1.47], [2.338, 0.974, 6.935], [10.191, 5.238, 10.502], [7.377, 5.792, 4.237], [4.98, 2.829, 6.79], [4.089, 8.692, 10.099], [8.849, 9.378, 7.735], [2.647, 7.75, 7.834], [2.183, 4.28, 10.745], [5.85, 5.385, 2.342], [3.555, 3.325, 2.25], [5.048, 4.018, 0.051], [0.82, 5.577, 1.676], [0.289, 9.443, 6.22], [6.642, 10.209, 9.154], [10.758, 10.457, 0.756], [1.906, 4.843, 4.599], [3.439, 1.609, 0.121], [4.838, 6.749, 5.218], [4.218, 9.409, 4.522], [5.02, 9.002, 7.15]], "Sr": [[5.427, 10.969, 11.004], [5.675, 6.49, 0.003], [11.03, 3.084, 1.308], [3.63, 5.186, 6.814], [2.625, 9.704, 6.275], [0.202, 6.92, 3.8], [7.391, 3.483, 7.016], [5.756, 1.701, 4.471], [1.808, 0.333, 9.616]]}}, "structure_relaxed_by_dft": {"cubic_cell_side_angstrom": 11.077, "positions_angstrom": {"Al": [[10.456, 2.5, 7.826], [8.653, 8.324, 1.106], [9.719, 1.842, 4.001], [8.879, 4.288, 9.896], [5.572, 5.631, 4.118], [4.273, 7.969, 8.505], [8.01, 9.169, 9.247], [0.958, 10.492, 1.99], [7.987, 6.969, 5.424], [5.314, 8.408, 5.444], [0.338, 4.108, 5.064], [7.675, 5.767, 2.483], [10.05, 8.481, 6.882], [1.389, 1.633, 5.591], [4.842, 10.114, 3.049], [7.904, 2.146, 1.299], [0.392, 8.803, 0.004], [1.545, 3.768, 9.143], [9.009, 10.822, 1.101], [3.443, 8.457, 0.656], [5.764, 10.583, 7.75], [10.722, 5.452, 7.506], [5.251, 3.801, 1.764], [3.08, 3.75, 3.939], [3.669, 3.212, 10.531], [6.913, 6.287, 8.439], [1.167, 7.677, 8.794], [10.356, 5.983, 0.941], [3.815, 1.825, 7.582], [3.089, 1.597, 1.884], [7.78, 9.705, 3.931], [2.015, 5.891, 0.441], [10.735, 10.182, 4.776], [8.361, 0.536, 6.261]], "O": [[9.675, 4.088, 8.175], [0.55, 9.552, 3.418], [9.206, 1.378, 7.535], [3.428, 6.727, 0.962], [4.716, 9.174, 1.596], [4.191, 0.596, 2.686], [0.695, 9.294, 9.395], [10.772, 7.181, 7.889], [9.521, 7.773, 5.31], [1.91, 9.34, 0.94], [7.0, 8.403, 4.911], [3.158, 2.992, 8.814], [0.468, 2.387, 9.219], [1.292, 5.065, 8.051], [6.439, 10.652, 3.493], [8.985, 10.47, 4.988], [4.696, 4.188, 4.454], [10.531, 5.387, 5.778], [8.323, 1.965, 5.078], [1.433, 1.091, 1.907], [10.688, 3.271, 3.745], [8.736, 3.12, 0.117], [2.585, 2.207, 4.507], [7.54, 6.108, 6.846], [6.642, 0.288, 6.477], [0.428, 2.892, 6.401], [1.268, 7.113, 10.467], [9.29, 1.372, 2.304], [6.574, 2.783, 2.234], [8.681, 9.528, 2.408], [7.412, 7.545, 9.489], [7.576, 0.618, 0.588], [4.364, 0.374, 8.402], [8.639, 9.465, 10.883], [7.328, 4.785, 9.262], [0.028, 0.829, 4.766], [10.324, 7.745, 0.98], [5.111, 6.421, 8.472], [9.314, 5.347, 2.197], [7.488, 7.152, 1.463], [2.321, 0.983, 6.93], [10.199, 5.23, 10.496], [7.373, 5.803, 4.228], [4.967, 2.825, 6.784], [4.102, 8.676, 10.093], [8.852, 9.359, 7.732], [2.648, 7.731, 7.831], [2.193, 4.274, 10.735], [5.856, 5.372, 2.339], [3.542, 3.33, 2.243], [5.051, 4.017, 0.047], [0.829, 5.569, 1.677], [0.3, 9.431, 6.209], [6.654, 10.23, 9.146], [10.76, 10.45, 0.753], [1.889, 4.866, 4.597], [3.458, 1.605, 0.12], [4.835, 6.75, 5.217], [4.216, 9.416, 4.541], [5.03, 8.982, 7.157]], "Sr": [[5.437, 10.953, 11.002], [5.683, 6.481, 0.002], [11.015, 3.093, 1.319], [3.629, 5.168, 6.808], [2.632, 9.713, 6.316], [0.249, 6.916, 3.81], [7.371, 3.476, 7.021], [5.737, 1.705, 4.463], [1.806, 0.333, 9.638]]}}, "run_times": ["melt and quench on the learned potential PET-MAD-S 1.6 (with VASP's single points, to correct its pressure), 6 runs (98 to 103 atoms): 5,822 to 6,178 s each on 4 vCPUs (AMD EPYC).", "r²SCAN+rVV10 relaxation in VASP, 6 runs (98 to 103 atoms): 201 to 1,181 s each on 16 vCPUs (AMD EPYC, Intel Xeon).", "r²SCAN response to a field in VASP, 4 runs (103 atoms): 605 to 1,224 s each on 16 vCPUs (AMD EPYC, Intel Xeon).", "r²SCAN+rVV10 force constants in VASP, 4 runs (103 atoms): 427 to 936 s each on 16 vCPUs (AMD EPYC, Intel Xeon).", "r²SCAN+rVV10 elastic constants in VASP, 6 runs (98 to 103 atoms): 649 to 1,147 s each on 16 vCPUs (AMD EPYC, Intel Xeon).", "HSE06 levels in VASP, 4 runs (103 atoms): 147 to 230 s each on 16 vCPUs (Intel Xeon).", "r²SCAN optical spectrum in VASP, 4 runs (103 atoms): 322 to 687 s each on 16 vCPUs (AMD EPYC, Intel Xeon)."]}